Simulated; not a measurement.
{"material": "amorphous Sb₃₆Ge₁₄Te₅₀", "nominal_atomic_percent": {"Ge": 14.0, "Sb": 36.0, "Te": 50.0}, "how_its_cells_were_made": "A learned potential (a NEP) cooled 6 melts of about 100 atoms (starting temperature 1200 K) at 0.7 to 2.1 K/ps, under 0.3 GPa, and another, PET-MAD, annealed them. VASP, in r²SCAN+rVV10 without spin, then relaxed each glass's atoms and volume at 0 K. The melts were cooled under a load, which was chosen to bring six trial glasses near their measured densities. So fast a quench leaves more disorder than a real glass has, and the composition may really crystallise or unmix.", "cell": "Number 2 of 6. One cell's values scatter about the glass's.", "atoms_in_the_cell": {"Ge": 14, "Sb": 36, "Te": 50}, "structure": {"method": "A learned potential's quench, last relaxed in r²SCAN+rVV10 by our DFT code.", "cubic_cell_side_angstrom": 15.03, "positions_angstrom": {"Ge": [[3.92, 12.86, 9.33], [0.82, 4.43, 12.33], [12.2, 13.47, 13.96], [7.0, 11.88, 0.08], [13.71, 10.45, 0.81], [1.44, 3.1, 1.01], [2.07, 5.99, 3.73], [8.12, 3.18, 8.91], [4.56, 8.94, 1.04], [4.08, 11.04, 3.7], [4.88, 12.79, 5.39], [8.59, 5.69, 9.52], [6.99, 0.1, 11.8], [13.22, 13.53, 5.59]], "Sb": [[9.21, 11.84, 11.9], [13.49, 6.06, 0.04], [5.01, 3.84, 14.19], [9.65, 9.04, 6.14], [7.32, 14.67, 7.53], [3.73, 1.35, 6.63], [1.44, 6.86, 11.11], [12.48, 3.33, 0.13], [4.75, 9.02, 9.31], [10.0, 6.15, 6.24], [10.0, 4.37, 2.4], [5.73, 6.17, 4.94], [11.97, 10.11, 4.78], [14.04, 6.98, 3.37], [10.74, 4.51, 12.97], [11.96, 8.94, 12.36], [6.25, 3.94, 11.55], [2.83, 5.02, 7.47], [14.79, 14.89, 1.77], [14.25, 3.51, 7.8], [7.67, 0.99, 1.27], [0.86, 10.13, 6.43], [2.51, 11.43, 12.5], [5.9, 9.26, 12.02], [8.27, 9.67, 2.8], [1.39, 1.12, 14.21], [12.58, 8.77, 9.51], [12.32, 2.74, 9.85], [0.24, 14.7, 8.61], [3.47, 2.43, 2.7], [11.15, 1.35, 4.48], [10.6, 10.54, 8.39], [13.78, 8.24, 5.98], [10.6, 12.71, 2.68], [13.67, 12.55, 3.13], [1.24, 11.38, 3.83]], "Te": [[10.49, 2.69, 7.72], [1.38, 2.28, 9.15], [4.36, 11.77, 1.12], [12.75, 14.99, 9.83], [11.27, 6.25, 9.09], [3.98, 6.33, 10.0], [11.8, 8.54, 2.42], [8.47, 6.44, 3.61], [12.25, 5.03, 4.79], [5.76, 0.22, 4.88], [6.69, 11.97, 7.14], [10.85, 11.4, 0.17], [0.99, 9.22, 2.08], [2.27, 10.27, 9.89], [0.1, 6.16, 8.65], [7.67, 12.57, 2.7], [10.45, 6.43, 0.02], [5.98, 9.25, 4.41], [14.8, 12.81, 14.61], [8.64, 2.56, 4.44], [10.59, 13.93, 5.82], [3.03, 2.74, 12.34], [3.09, 7.39, 5.91], [8.6, 9.68, 10.18], [2.35, 14.79, 2.93], [5.12, 0.54, 9.1], [4.49, 5.62, 2.44], [8.45, 14.45, 14.06], [13.85, 11.84, 7.54], [4.95, 1.18, 0.14], [7.66, 6.33, 11.96], [14.56, 9.24, 13.44], [14.45, 0.75, 5.93], [8.91, 14.06, 10.13], [2.12, 13.97, 11.1], [14.37, 3.03, 2.5], [3.64, 8.41, 13.5], [12.06, 11.88, 11.65], [1.76, 3.55, 4.98], [7.23, 8.9, 0.28], [1.46, 5.44, 14.79], [11.0, 0.35, 1.72], [13.88, 1.76, 13.24], [5.3, 12.07, 12.26], [7.24, 7.24, 7.9], [5.45, 3.78, 6.84], [8.11, 3.62, 0.32], [8.6, 2.33, 11.52], [2.7, 13.28, 6.81], [13.08, 6.02, 12.24]]}}, "density": {"method": "The volume that VASP's r²SCAN+rVV10 gave after the learned potential's quench.", "known_error": "It was about 4% under the measured density in 32 chalcogenide glasses and films.", "g_per_cm3": 5.76}, "thermal_conductivity": {"method": "Calculated by the harmonic theory of Allen and Feldman, in r²SCAN+rVV10 without spin, by our plane-wave PAW DFT code. That relaxed the cell's atoms again at its volume, to 0.003 eV/Å, and found its force constants by perturbation theory, at 300 eV and Γ. They were interpolated to 4×4×4 wavevectors. The long-ranged forces of the Born charges are left out in this cell, where the filled and empty levels at that k-point, which may be a defect's, lie within 0.5 eV, and the levels there are smeared by 0.05 eV. A mode's diffusivity sums its couplings to the others by the heat flux, and we gave that sum's delta function a Gaussian's standard deviation of 0.28 meV, which is four spacings of the lower half of the modes. The modes have Bose–Einstein statistics, and the structure is frozen at every temperature. Anharmonicity, the long free paths of sound waves, any electrons' heat and a film's interfaces are left out.", "known_error": "It usually reads low, and it failed its check on changes. For about 35 chalcogenide glasses and films at room temperature, it gave a median of about 0.75 of the measured value, and 0.6 to 1.15 for eight in ten. Most bulk selenides read about 0.7, as did Ge₂Sb₂Te₅, the best-measured film, while one laboratory's films and two Te-rich glasses mostly read high. It followed the changes among bulk Ge–Ga–Se glasses, but among like tellurides it did worse than assuming none. Other temperatures are unchecked, and many such glasses soften or crystallise below 600 K.", "at_300_k_w_per_m_k": 0.144, "along_x_y_and_z_at_300_k_w_per_m_k": [0.135, 0.148, 0.148], "by_temperature_w_per_m_k": {"100 K": 0.135, "150 K": 0.14, "200 K": 0.142, "250 K": 0.143, "300 K": 0.144, "400 K": 0.144, "500 K": 0.145, "600 K": 0.145}}, "notes_on_the_results": {"remarks": ["4 of the 6 melts showed Bragg peaks at first, and ended amorphous only when cooled again, faster."]}, "run_times": ["r²SCAN+rVV10 relaxation, perturbation theory and Allen–Feldman sums in our DFT code (100 atoms): 3,329 s on 16 vCPUs (AMD EPYC)."]}